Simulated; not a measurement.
{"formula": "Ti4MnIr3", "space_group": "I4/mmm", "property": "orbital make-up of the electronic states", "method": {"name": "r²SCAN, with Löwdin's projections of the states", "program": "our DFT code", "known_error": "In our tests on 61 crystals, our DFT code and VASP agreed within 0.05 eV on a centre and 1 point on a share nine times in ten, but another choice of orbitals often changes a share by 10 to 60% of itself, and typically moves a centre by 0.1 eV, or by 0.3 for an early metal's d and 0.7 for a metal's p."}, "notes": ["Our DFT code projects the states on free atoms' orbitals, made orthogonal by Löwdin's method, and our own script averages over energy, so counts and shares are approximate.", "A shell's centre is the mean energy of the middle 80% of its filled states, over all its element's atoms, and its marks are the means around their 10% and 90% points. Its count includes its share of the bonds, so a formally empty shell has one too.", "Energies are from the Fermi level, and states are counted down to −12 eV, or −17 for Ti 3d. A shell may have gaps between its marks, so its centre is a mean and needn't be a level. Weight in a distant band can pull a mark far out, and the centre too.", "Densities of states are of both spins, and are converged to about 5%, except beside narrow peaks and in dips. Those at the Fermi level are averaged over about 0.1 eV, so beside a steep edge they take in its tail.", "The rest of the states lies in shells that aren't named, such as most elements' outer s, or in no orbital, as between the atoms. Most metals' empty p shells aren't projected on, so their neighbours' counts and shares take in part of that weight.", "These states are calculated without spin–orbit coupling, which would split Ir 5d."], "values": {"filled_shells": {"Ti 3d": {"electrons_per_atom": 2.8, "centre_eV": -3.07, "lower_mark_eV": -5.4, "upper_mark_eV": -0.8}, "Mn 3d": {"electrons_per_atom": 6.0, "centre_eV": -1.85, "lower_mark_eV": -3.8, "upper_mark_eV": -1.2}, "Ir 5d": {"electrons_per_atom": 7.9, "centre_eV": -4.09, "lower_mark_eV": -5.5, "upper_mark_eV": -2.2}}, "states_at_the_fermi_level_per_eV_per_atom": 0.73, "mean_states_per_eV_per_atom_in_ranges_from_the_fermi_level": {"−1.5 to 0 eV": 0.47, "−0.3 to 0 eV": 0.61, "0 to 0.3 eV": 0.8, "0 to 1.5 eV": 1.68}, "shares_at_the_fermi_level_percent": {"Ti 3d": 50, "Ir 5d": 30, "Mn 3d": 9, "the rest": 11}, "states_at_the_fermi_level_per_eV_per_atom_of_its_element": {"Ti 3d": 0.73, "Mn 3d": 0.52, "Ir 5d": 0.58}}, "structure": {"cell": {"a": 4.263, "c": 12.695}, "sites": [["Ti", "8g", 0, 0.5, 0.1203], ["Mn", "2a", 0, 0, 0], ["Ir", "2b", 0, 0, 0.5], ["Ir", "4e", 0, 0, 0.2428]], "relaxed_in": "r²SCAN", "starting_structure": "a calculated one from the Alexandria database"}, "ground_state": {"method": "r²SCAN", "program": "our DFT code", "energy_above_hull_meV_per_atom": 42, "magnetic_order": "none"}, "notes_on_the_results": {"notes": ["Within 1.5 eV of the Fermi level the density of states, per eV and atom and averaged over about 0.1 eV, is highest (2.27) at +1.40 eV. Within 1.5 eV of the Fermi level it is lowest (0.15) at −0.65 eV."]}, "run_times": {"this_property": ["Our DFT code, r²SCAN single point with density of states (8 atoms, 9×9×9 k-mesh, 16×16×16 k-mesh for the density of states): 17 s on 16 vCPUs (AMD EPYC)."]}}